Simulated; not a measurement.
{"formula": "LiRu3O8", "space_group": "P2_1/c", "property": "electric field gradients and quadrupole couplings", "method": {"name": "r²SCAN", "program": "dft", "known_error": "In our tests on 74 crystals, none a known magnet or with a U, 83 quadrupole couplings lay typically 10% from the measured ones, but small ones can be far off, and in four salts with nearly degenerate d orbitals Fe's Mössbauer splittings were mostly 1.6 to 3 times too large."}, "notes": ["The gradients are for atoms at rest. Vzz is the tensor's principal value of largest size. A coupling is the size of eQVzz/h, for the isotope's tabulated quadrupole moment Q (Stone, IAEA, INDC(NDS)-0833, 2021). A site's number counts its element's sites in the structure's order.", "The gradients are those of the magnetic state, whose order, uneven filling of the orbitals or slight distortion can give a site a gradient or an asymmetry that the structure's symmetry forbids. Where it makes a site's atoms differ, the largest is given. An NQR line leaves out the hyperfine field of that order, which would split it.", "The remaining notes are on the crystal's structure and ground state.", "r²SCAN can choose the wrong magnetic order, or give one to a crystal that really has none."], "caution": "Some of these results are doubtful; see the notes after them.", "values": {"sites": {"Li": {"Vzz_1e21_V_per_m2": 0.071, "asymmetry": 0.46, "Vzz_axis": "at 50° to its shortest bond (to O)", "isotope": "7Li", "quadrupole_coupling_size_MHz": 0.068, "highest_NQR_line_MHz": 0.035}, "Ru1": {"Vzz_1e21_V_per_m2": 9.59, "asymmetry": 0.66, "isotope": "101Ru", "quadrupole_coupling_size_MHz": 107, "highest_NQR_line_MHz": 29.9}, "Ru2": {"Vzz_1e21_V_per_m2": -6.44, "asymmetry": 0.11, "isotope": "101Ru", "quadrupole_coupling_size_MHz": 71.6, "highest_NQR_line_MHz": 21.4}, "O1": {"Vzz_1e21_V_per_m2": 7.73, "asymmetry": 0.22, "isotope": "17O", "quadrupole_coupling_size_MHz": 4.79, "highest_NQR_line_MHz": 1.42}, "O2": {"Vzz_1e21_V_per_m2": -5.02, "asymmetry": 0.85, "isotope": "17O", "quadrupole_coupling_size_MHz": 3.11, "highest_NQR_line_MHz": 0.843}, "O3": {"Vzz_1e21_V_per_m2": 6.47, "asymmetry": 0.34, "isotope": "17O", "quadrupole_coupling_size_MHz": 4.01, "highest_NQR_line_MHz": 1.18}, "O4": {"Vzz_1e21_V_per_m2": -8.6, "asymmetry": 0.4, "isotope": "17O", "quadrupole_coupling_size_MHz": 5.32, "highest_NQR_line_MHz": 1.55}}}, "structure": {"cell": {"a": 5.505, "b": 4.58, "c": 10.088, "beta": 95.94}, "sites": [["Li", "2a", 0, 0, 0], ["Ru", "2d", 0.5, 0, 0.5], ["Ru", "4e", 0.2383, 0.0056, 0.7554], ["O", "4e", 0.0104, 0.2107, 0.1797], ["O", "4e", 0.2391, 0.6733, 0.0833], ["O", "4e", 0.2854, 0.2109, 0.9166], ["O", "4e", 0.487, 0.7087, 0.8293]], "relaxed_in": "r²SCAN", "starting_structure": "a guess, made by putting other elements into another crystal's structure, and relaxing or resizing it with learned potentials"}, "ground_state": {"method": "r²SCAN", "program": "dft", "energy_above_hull_meV_per_atom": 0, "magnetic_order": "antiferromagnetic"}, "notes_on_the_results": {"notes": ["Where the asymmetry is near 1, Vzz's sign and axis say little.", "The remaining notes are on the crystal's structure and ground state.", "Without a U, the gap in r²SCAN of a compound with moments on an open d shell can be several times too narrow.", "The ground state leaves out spin–orbit coupling, which is strong on Ru, and can change or remove the moments, and with them the order and any gap."]}, "run_times": {"this_property": ["r²SCAN single point with electric field gradients (48 atoms, 84 k-points, spin-polarised): 65 s on 16 vCPUs (AMD EPYC)."]}}